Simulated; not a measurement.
{"series": "XPS lines: Al in place of the oxide's cation at the interface, for monoclinic ZrO₂ between electrodes, by the electrode", "what_changes": "the electrode. The atom with the hole differs too, as each member says", "about": "These values are gathered from the members' own records, and the series may have further members that aren't given here. A pair of members is compared in the methods that have both. The methods disagree on it if two put it in opposite orders, each by more than any stated margin, and it's otherwise too close to tell if one is within that margin. Signs are counted likewise. A percentage is null where the mean size is within the margin. Agreement between methods doesn't show that they're right.", "quantities": [{"quantity": "the added atom's Al 2p binding energy from the Fermi level, in eV", "methods_and_checks": ["XPS binding energies by ΔSCF in VASP 6.6.1, with plane waves to 420 eV and PAW potentials, in the meta-GGA r²SCAN, the meta-GGA LAK and the GGA PBEsol, each self-consistent. A binding energy is the total energy with one core electron taken from one atom, less the ground state's, with the atoms held. The valence electrons relax about the hole. The hole is spherical and has no spin, and the other core electrons are frozen, so there are no multiplets, spin–orbit splittings, satellites or widths. The structures were relaxed beforehand in our DFT code's r²SCAN. The runs have the one k-point (¼, ¼, 0), 0.2 eV of Gaussian smearing and no spin. The electron goes to the Fermi level, so the cell stays neutral. The hole's periodic images are removed by this study's own model of a Gaussian charge between grounded plates, with the oxide's calculated optical permittivity. The metal's electrons screen the hole, partly on its own atom, whose gain is counted in the bands within about 1 eV of the Fermi level. Holes are made only in the metal and within about 5.5 Å of it, since in so small a cell a further one and its images can pull the oxide's conduction band down to the Fermi level. The defect has the lowest form that a search found near its site, from starts that were built by rule or proposed by learned potentials. It's named as it was built, and its bonds show what it became. Only a few of the added and near atoms have a hole. Most near ones were picked for a bond to an added atom or for the largest change of their potential in our DFT code, so they aren't typical. The Fermi level sets its charge. Its own images are removed by that model too, with the static permittivity and a charge that is fitted to the far atoms' levels. Each binding energy is calculated as a difference from the same line in a gas, and put on an absolute scale by the measured Al 2p at 79.33 eV in Al(C₅H₇O₂)₃ (as given in Schaaf, Lawrence Berkeley Laboratory preprint LBL-4176, 1975, on an old scale that is probably about 0.2 eV low). A shift uses no measured value. Against measurements, this study's HSE06 values (r²SCAN's at metals) were off on average by 0.32 eV (28.4%) in 55 shifts of atoms at interfaces or defects (with the right sign in 50 of the 51 of 0.3 eV or more), 0.33 eV (12.1%) in 16 shifts between layers (with the right sign in 16 of the 16 of 0.3 eV or more) and 0.42 eV (42% of a typical shift of 1 eV) in 38 lines counted from another element's or from a metal's Fermi level. Our marks are 25% with nine right signs in ten for each of the first two groups, and 0.5 eV for the third. By those, the first misses. Without GeO₂'s values, whose miss led us to change Ge's PAW file, the first group was 0.29 eV (26.6%) off, and the first misses. 49 more measured values have no calculated one. A measured peak's assignment to a bonding is itself often inferred, and some were measured on another shell, as Ga's and Ge's 3d. As a test of the frozen core, HSE06's shifts between gas molecules were set against all-electron ΔSCF in PySCF: Al 2p was, on average over 2 shifts, 0.15 eV (12%) off. Each value is one atom's, in one small model, and atoms of one bonding differ by a few tenths of an eV in a glass. The core is frozen but for the hole."], "members": [{"member": "TiN(001) with 5.5 more O per nm², on the oxide's (010) face: Al in place of Zr (built at Zr130), 3.4 Å into the monoclinic ZrO₂(010) from the electrode's outer plane at interface 1: Al301, added, with bonds to five O", "note": "With the defect, Al301 lies 1.6 Å from the site of Zr130, on which it was put; 8 bonds beyond the defect's own atoms have formed or broken, so the changes include a rearrangement of the stack.", "r²SCAN": 74.37, "LAK": 74.41, "PBEsol": 74.31}, {"member": "TiN(001), on the oxide's (010) face: Al in place of Zr (built at Zr132), 2.4 Å into the monoclinic ZrO₂(010) from the electrode's outer plane at interface 1: Al289, added, with bonds to five O and one N", "note": "With the defect, 7 bonds beyond the defect's own atoms have formed or broken, so the changes include a rearrangement of the stack.", "r²SCAN": 75.01, "LAK": 75.11, "PBEsol": 74.85}], "agreement": {"margin": 0.1, "all methods": {"on_each_member's_sign": {"agree": 2, "disagree": 0}, "on_each_pair's_order": {"agree": 1, "disagree": 0}}, "LAK against r²SCAN": {"on_each_member's_sign": {"agree": 2, "disagree": 0}, "on_each_pair's_order": {"agree": 1, "disagree": 0}, "mean_difference": 0.07, "mean_absolute_difference_as_percent_of_the_mean_size": 0.1, "mean_absolute_difference_in_changes_between_members_as_percent_of_their_mean_size": 9.4}, "PBEsol against r²SCAN": {"on_each_member's_sign": {"agree": 2, "disagree": 0}, "on_each_pair's_order": {"agree": 1, "disagree": 0}, "mean_difference": -0.11, "mean_absolute_difference_as_percent_of_the_mean_size": 0.1, "mean_absolute_difference_in_changes_between_members_as_percent_of_their_mean_size": 15.6}}}]}